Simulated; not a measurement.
{"formula": "Sr2MgIrO6", "space_group": "Fm-3m", "property": "magnetocrystalline anisotropy and orbital moments", "method": {"name": "r²SCAN with spin–orbit coupling, in the projected form, by second variation", "program": "dft", "known_error": "Our tests hardly cover such a crystal, and so don't give its error. r²SCAN has no unique form for spins that can tilt. On 60 random magnets with small cells, in the DFT code but with older PAW data and coarser k-meshes, the spin–orbit part in its multicollinear form, which we trust less, differed from the projected form's by a median of 21%, and had the other sign for 6. In the projected form, second variation came within 10% of self-consistent runs for 56 of the 58 of those that had both."}, "notes": ["With so heavy an element, second variation can be a third off a self-consistent result.", "With 4d and 5d ions we have set three insulators against measurements, whose sizes are uncertain by a factor of two or three. For SrRu₂O₆ and NaOsO₃ r²SCAN gave the measured easy axis, but a smaller size, by up to about five times, or fifteen with canting left out. For (NH₄)₂ReF₆, with rubidium standing in for its ammonium, it gave about twice the size that a powder's susceptibility suggests, and the other sign.", "The anisotropy is for 0 K, and includes the dipolar energy. We haven't tested the orbital moments against measurements.", "The remaining notes are on the crystal's structure and ground state.", "The magnetic orders were compared without spin–orbit coupling, which is strong on Ir, and can change which is lowest.", "r²SCAN can choose the wrong magnetic order, or give one to a crystal that really has none."], "caution": "The crystal's structure or ground state is in some doubt; see the notes after the results.", "values": {"anisotropy_constant_MJ_per_m3": 5.69, "anisotropy_energy_meV_per_magnetic_atom": 4.4, "easy_axis": "c", "direction_is_clear_of_the_known_error": null, "orbital_moments_μB": {"spins along c": {"Ir": -0.029, "O": 0.011}, "spins along a": {"Ir": -0.023, "O": 0.01}}}, "structure": {"cell": {"a": 7.889}, "sites": [["Sr", "8c", 0.25, 0.25, 0.25], ["Mg", "4a", 0, 0, 0], ["Ir", "4b", 0.5, 0.5, 0.5], ["O", "24e", 0.257, 0, 0]], "relaxed_in": "r²SCAN", "starting_structure": "a calculated one from the Materials Project"}, "ground_state": {"method": "r²SCAN", "program": "dft", "energy_above_hull_meV_per_atom": 0, "magnetic_order": "antiferromagnetic"}, "notes_on_the_results": {"notes": ["These values may be far off, even in sign, since it is an insulator whose Ir has a d orbital of the minority spin that is 53% full.", "In the calculated order, spins are opposed in 2/3 of the Ir–Ir pairs at 5.58 Å and in none at 7.89 Å. The real crystal's pattern can be another.", "Spin–orbit coupling is added to the collinear state by second variation. In r²SCAN the spin moments within atomic spheres are Ir ±1.12, O ±0.16 μB. Without spin–orbit coupling, and on a rough k-mesh, the gap is about 0.2 eV.", "The easy axis comes out as c. Spins at right angles to it, along a, cost 4.36 meV per magnetic atom more, so K = 5.69 MJ/m³, to within about 0.01 from the k-points and their smearing. The order has less symmetry than the crystal, and this is for the domain whose spins are reversed by the shortest step along [011] and kept by that along [110].", "In meV per magnetic atom, the energy along a less that along c is made of +4.37 from spin–orbit coupling in second variation and −0.01 from the dipolar fields between the atoms (without a sample's shape). Half the change in each element's spin–orbit energy is Sr −0.10, Mg +0.00, Ir +3.79, O +0.03. That splits what two elements cause together equally between them, and would add up to the first part if second order were exact.", "Orbital moments are means over a site's atoms, projected on orthogonalised (Löwdin) atomic orbitals, in second variation, and positive where parallel to the atom's spin.", "The dipolar part is summed over the spin density of the run without spin–orbit coupling. It leaves out each atom's field on itself, taking an atom to be all the points that lie nearest to it.", "In its projected form, r²SCAN sees the spin density only along the direction that is being tested, so a tilt of the spins away from that direction has no exchange field.", "The finest k-mesh has 512 points, with a smearing of 0.05 eV. The directions are compared by their free energies at that smearing. The PAW data and the cutoff, of 627 eV, are the defaults of the DFT code.", "The remaining notes are on the crystal's structure and ground state.", "Without a U, the gap in r²SCAN of a compound with moments on an open d shell can be several times too narrow."]}, "run_times": {"this_property": ["r²SCAN single point (20 atoms, 64 k-points, spin-polarised): 37 s on 4 vCPUs (Intel Xeon).", "NumPy and SciPy, dipolar sum over the spin density: 17 s on 4 vCPUs (Intel Xeon).", "r²SCAN single point with force-theorem magnetic anisotropy, continued from the converged state, 2 runs (20 atoms, 64 k-points, spin-polarised): 2.4 min and 5.5 min (512-point k-mesh for the non-self-consistent bands) on 4 vCPUs (Intel Xeon).", "Together these used 35 vCPU-minutes."]}}